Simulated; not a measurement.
{"property": "energy of a planar fault", "host": "SiC", "host_structure": "6H", "fault": "stacking fault (2,3) on (0 0 0 1)", "series": ["The stacking fault (2,3) on (0 0 0 1) in 6H crystals", "Planar faults in 6H-SiC"], "definition": "The energy is the excess over the perfect crystal, for each unit of the fault's area. The fault's numbers are Zhdanov's, counted towards the Si face. A negative energy means that the faulted crystal lies below the perfect one.", "method": "r²SCAN, with plane waves and PAW, in a periodic cell of 34 atoms with no vacuum, and one fault in its 43 Å. The stacking defines the structure, so none was searched for. The atoms and the cell relaxed along the normal, keeping the threefold symmetry. The plane waves faded out smoothly about a cutoff of 390 eV, with Gaussian smearing of 0.01 eV, and energies are taken to zero width. It was relaxed on 9×9×1 k-points, and its energy is on 15×15×1. The DFT code's search for lower electronic states ran on each final structure, and included magnetic ones. HSE06, PBEsol and LDA repeated it as single points on r²SCAN's structures, at 390, 390 and 390 eV. The structures were scaled by 1.000 for PBEsol and 0.994 for LDA, which brings the pure host to that functional's own volume. HSE06 took the coarser mesh, and its energies add r²SCAN's change from that to the finer one. TASK gave band edges alone. There is no spin–orbit coupling, and no vibration or temperature. Neighbours are listed out to 2.30 Å, or to 1.22 times the nearest one's distance if that is more.", "known_errors": "Against measured intrinsic, I2 and single Shockley faults in 20 semiconductors, the median error was 10% (6 mJ/m²) in r²SCAN, 11% in HSE06, 18% in PBEsol and 29% in LDA. r²SCAN missed by a factor of 1.7 to 4.6 in ZnO, where it was low, and in GaN, InN, BeO, ZnS and ZnSe, where it was high. Other stackings' energies weren't checked. Cells half as long again moved 14 faults' energies by 1.2 mJ/m² (0.5%) on average, and at most by 9 (2.5%).", "fault_energy_mJ_per_m2": {"r2SCAN": 1.6, "HSE06": -0.3, "PBEsol": -1.3, "LDA": -1.0}, "agreement": "Every method is within 2 of zero.", "band_edges": {"about": "These are one-electron levels of the repeated cell, with no exciton. Each shift is from the perfect crystal's edge, aligned by the atoms' potentials midway between faults, and a narrowing over the gap means that the bands overlap. r²SCAN looked for the edges at the crystal's valleys and along lines of the plane's zone, and the other functionals took its best k-points, which are in the cell's first two reciprocal vectors. A share is a level's within 5 Å of a fault's middle, where 24% of the atoms lie. A level that the fault binds weakly or repels depends on the faults' spacing, and on the field that their steps of potential leave between them. A shift away from the gap comes from the repetition, and a lone fault has none. Against 12 measured falls of an exciton's energy at stacking faults, HSE06's narrowing had a median error of 23% (0.03 eV). It was within 15% for six of seven faults in 4H-SiC and 78% too large for the (4,1) fault, and 31 to 52% too small in GaN, ZnO and GaAs. Other boundaries' levels weren't checked. Cells half as long again moved five narrowings by 0.02 eV (14%) on average, and more than doubled 3C-SiC's, which is polar.", "HSE06": {"perfect_gap_eV": 2.913, "narrowing_eV": 0.026, "last_filled_level": {"shift_eV": 0.004, "share_near_a_fault": 0.3, "k_in_the_plane": [0.0, 0.0]}, "first_empty_level": {"shift_eV": -0.022, "share_near_a_fault": 0.25, "k_in_the_plane": [0.5, 0.0]}}, "r2SCAN": {"perfect_gap_eV": 2.395, "narrowing_eV": 0.027, "last_filled_level": {"shift_eV": 0.004, "share_near_a_fault": 0.29, "k_in_the_plane": [0.0, 0.0]}, "first_empty_level": {"shift_eV": -0.023, "share_near_a_fault": 0.25, "k_in_the_plane": [0.5, 0.0]}}, "TASK": {"perfect_gap_eV": 2.718, "narrowing_eV": 0.021, "last_filled_level": {"shift_eV": 0.004, "share_near_a_fault": 0.29, "k_in_the_plane": [0.0, 0.0]}, "first_empty_level": {"shift_eV": -0.017, "share_near_a_fault": 0.23, "k_in_the_plane": [0.5, 0.0]}}, "agreement_on_the_narrowing": "The methods agree on the sign. They span 0.006, or 24% of their mean size."}, "rise_in_an_electron's_potential_energy_across_the_fault_towards_the_cation_face_eV": {"r2SCAN": 0.045, "HSE06": 0.045, "PBEsol": 0.043, "LDA": 0.044}, "at_the_fault_r2SCAN": {"energy_for_each_cell_of_the_plane_meV": 0.8, "area_of_that_cell_ang2": 8.21, "on_the_coarser_mesh_mJ_per_m2": 1.6, "expansion_along_the_normal_ang": 0.002, "layers_by_cubic_or_hexagonal_stacking": "chcchcchchcchcchc", "nearest_inequivalent_atoms": [{"element": "C", "height_ang": -4.1, "stacking": "cubic", "neighbours_ang": "4 Si at 1.886", "bader_charge_e": -2.89}, {"element": "Si", "height_ang": -3.47, "stacking": "hexagonal", "neighbours_ang": "3 C at 1.886, 1 C at 1.894", "bader_charge_e": 2.88}, {"element": "C", "height_ang": -1.57, "stacking": "hexagonal", "neighbours_ang": "3 Si at 1.884, 1 Si at 1.894", "bader_charge_e": -2.89}, {"element": "Si", "height_ang": -0.95, "stacking": "cubic", "neighbours_ang": "4 C at 1.885", "bader_charge_e": 2.9}, {"element": "C", "height_ang": 0.94, "stacking": "cubic", "neighbours_ang": "4 Si at 1.886", "bader_charge_e": -2.89}, {"element": "Si", "height_ang": 1.57, "stacking": "hexagonal", "neighbours_ang": "3 C at 1.886, 1 C at 1.894", "bader_charge_e": 2.88}, {"element": "C", "height_ang": 3.47, "stacking": "hexagonal", "neighbours_ang": "3 Si at 1.884, 1 Si at 1.894", "bader_charge_e": -2.89}, {"element": "Si", "height_ang": 4.09, "stacking": "cubic", "neighbours_ang": "4 C at 1.885", "bader_charge_e": 2.9}]}, "perfect_crystal_r2SCAN": {"space_group": "P6_3mc (186)", "unstrained_cell_to_which_the_indices_refer": {"a_ang": 3.079, "b_ang": 3.079, "c_ang": 15.107, "alpha": 90.0, "beta": 90.0, "gamma": 120.0}, "bulk_modulus_at_fixed_shape_and_sites_GPa": 227, "unstrained_gap_eV": 2.4, "atoms": [{"element": "C", "neighbours_ang": "3 Si at 1.884, 1 Si at 1.894", "bader_charge_e": -2.89}, {"element": "Si", "neighbours_ang": "4 C at 1.885", "bader_charge_e": 2.9}, {"element": "C", "neighbours_ang": "4 Si at 1.886", "bader_charge_e": -2.89}, {"element": "Si", "neighbours_ang": "3 C at 1.886, 1 C at 1.894", "bader_charge_e": 2.88}]}, "structure_r2SCAN": {"space_group": "R3m (160)", "cell_ang": [[3.079, 0.0, 0.0], [1.539, 2.666, 0.0], [-1.539, -0.889, 42.805]], "atoms_ang": ["Si 0.000 0.000 -0.003", "C 0.000 0.000 1.886", "Si 3.079 1.777 2.517", "C 3.079 1.777 4.411", "Si 0.000 0.000 5.036", "C 0.000 0.000 6.924", "Si 1.539 0.889 7.551", "C 1.539 0.889 9.439", "Si 3.079 1.777 10.070", "C 3.079 1.777 11.964", "Si 1.539 0.889 12.589", "C 1.539 0.889 14.478", "Si 0.000 0.000 15.104", "C 0.000 0.000 16.993", "Si 3.079 1.777 17.624", "C 3.079 1.777 19.518", "Si 0.000 0.000 20.142", "C 0.000 0.000 22.030", "Si 1.539 0.889 22.662", "C 1.539 0.889 24.555", "Si 0.000 0.000 25.180", "C 0.000 0.000 27.069", "Si 3.079 1.777 27.696", "C 3.079 1.777 29.584", "Si 1.539 0.889 30.215", "C 1.539 0.889 32.109", "Si 3.079 1.777 32.734", "C 3.079 1.777 34.622", "Si 0.000 0.000 35.249", "C 0.000 0.000 37.137", "Si 1.539 0.889 37.769", "C 1.539 0.889 39.662", "Si 0.000 0.000 40.287", "C 0.000 0.000 42.176"]}, "run_times": ["r²SCAN relaxation of the perfect crystal, in the DFT code (12 atoms): 18 s on 8 vCPUs (AMD EPYC).", "r²SCAN relaxation of a fault, with single points of it and of the perfect crystal, in the DFT code (34 atoms): 278 s on 16 vCPUs (Intel Xeon).", "HSE06 single points on r²SCAN's structures, in the DFT code (34 atoms): 247 s on 16 vCPUs (Intel Xeon).", "PBEsol search for the perfect crystal's volume, in the DFT code (12 atoms): 4 s on 8 vCPUs (AMD EPYC).", "PBEsol single points on r²SCAN's structures, in the DFT code (34 atoms): 108 s on 16 vCPUs (Intel Xeon Platinum 8375C).", "LDA search for the perfect crystal's volume, in the DFT code (12 atoms): 7 s on 8 vCPUs (AMD EPYC).", "LDA single points on r²SCAN's structures, in the DFT code (34 atoms): 43 s on 16 vCPUs (AMD EPYC).", "TASK single points on r²SCAN's structures, in the DFT code (34 atoms): 94 s on 16 vCPUs (AMD EPYC)."]}